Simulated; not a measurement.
{"material": "amorphous Ge₃₉As₃₁Te₃₀", "family": "selector and phase-change alloys", "design": {"base": "Te", "second": "Ge", "second_percent": 39, "third": "As", "third_percent": 31, "fourth": null, "fourth_percent": 0}, "nominal_atomic_percent": {"As": 31.0, "Ge": 39.0, "Te": 30.0}, "method": "One cell of this glass, which learned potentials quenched from the melt and DFT then relaxed. One cell's values scatter about the glass's. The melts were cooled under a load, which was chosen to bring six trial glasses near their measured densities. So fast a quench leaves more disorder than a real glass has, and the composition may really crystallise or unmix. VASP then calculated the cells in r²SCAN+rVV10 at one k-point, without spin. A cell counts as relaxed if no force is over 0.15 eV/Å. A learned potential proposes how the ions follow a strain or a field, and directions in which it slides are pinned. That can leave one cell's modulus a fifth too high. The moduli are Voigt's averages, an upper bound. Neighbours are counted within 0.4 Å of the sum of their covalent radii but not across four-membered rings, and their means are over the atoms. The mean bond length averages each kind of bond's median. The formation energy is from the elements' crystals and molecules, whose runs had their own cutoff and k-meshes, with no correction. The electrons' responses are plain r²SCAN's. The spectrum is of independent electrons on a finer mesh, with the empty bands raised by HSE06's shift. Tauc's line is fitted where α is 100,000 to 400,000 per cm. The index is at 1550 nm, from that spectrum alone. The index leaves out the defects' absorption, below the Tauc gap or under 0.25 eV in r²SCAN. A nearly gapless cell's index can be a fifth from the others'.", "check_against_measurements": {"summary": "Against measurements on chalcogenide films and glasses, this method's mean error, and its root-mean-square error in a change, were: density 3% low and 4% (32 cases, and 1 with no value); Young's modulus 14% low and 20% (32 cases); index 7% high and 11% (18 cases); dielectric constant κ 4% high and 24% (8 cases, and 2 with no value); Tauc gap 22% low and 29% (27 cases). Over amorphous materials of all sorts, they were 1% high and 2% for 50 bond lengths, and 1% high and 13% for 53 coordination numbers. Between like materials the Tauc gap did no better than predicting no change. There were too few cases to judge dielectric constant κ. No formation energy or thermal conductivity was compared.", "properties": {"density": {"bar": "met", "least_change_taken_as_resolved": "10%"}, "Young's modulus": {"bar": "missed, with an error in a change of 20%, against a bar of 13% and 44% for predicting no change", "least_change_taken_as_resolved": "22%"}, "refractive index": {"bar": "missed, with an error in a change of 11%, against a bar of 3.5% and 22% for predicting no change", "least_change_taken_as_resolved": "13%"}, "mean bond length": {"bar": "missed, with an error in a change of 2.7% among films, against a bar of 2% and 22% for predicting no change", "least_change_taken_as_resolved": "4%"}, "mean coordination number": {"bar": "missed, with an error in a change of 13% (15% among films), against a bar of 10% and 69% for predicting no change", "least_change_taken_as_resolved": "17%"}}, "failed": {"Tauc gap, between like materials": "an error in a change of 29%, against a bar of 9% and 24% for predicting no change"}}, "atoms_in_the_cell": {"As": 30, "Ge": 38, "Te": 29}, "density_g_per_cm3": 5.307, "youngs_modulus_gpa": 34.166, "mean_coordination": 3.093, "mean_bond_length_angstrom": 2.571, "formation_energy_ev_per_atom": 0.101, "bulk_modulus_gpa": 24.763, "shear_modulus_gpa": 13.451, "failures": [], "structure_from_the_learned_potential": {"cubic_cell_side_angstrom": 13.966, "positions_angstrom": {"As": [[11.173, 5.27, 13.256], [2.298, 0.026, 11.714], [6.053, 0.221, 1.647], [11.571, 11.508, 1.168], [2.921, 2.11, 10.609], [1.223, 6.818, 4.354], [2.632, 1.672, 8.197], [12.912, 12.011, 11.367], [6.589, 2.224, 5.123], [11.743, 8.111, 2.958], [9.388, 3.073, 11.0], [4.106, 4.253, 5.185], [4.814, 13.057, 3.513], [9.194, 2.805, 1.894], [9.533, 11.197, 11.559], [8.078, 10.632, 9.702], [12.721, 4.784, 9.372], [1.595, 7.946, 7.61], [2.141, 4.371, 1.074], [6.011, 4.447, 1.988], [8.008, 4.518, 0.51], [11.703, 1.381, 13.712], [8.342, 0.59, 5.587], [2.293, 8.626, 3.071], [12.2, 7.691, 7.257], [1.15, 6.606, 0.531], [0.604, 3.23, 4.113], [13.621, 13.714, 4.126], [5.748, 2.214, 8.169], [7.141, 4.234, 8.37]], "Ge": [[0.719, 8.511, 9.823], [5.048, 6.567, 5.579], [11.192, 9.201, 11.182], [9.059, 2.726, 8.63], [11.284, 1.53, 11.319], [10.855, 13.111, 10.619], [7.872, 4.138, 6.03], [3.532, 9.597, 7.376], [0.156, 6.28, 10.725], [12.761, 13.081, 13.631], [0.616, 10.044, 4.209], [2.618, 4.015, 7.219], [5.344, 2.004, 10.58], [13.598, 6.565, 2.519], [3.986, 9.047, 12.981], [13.519, 11.73, 2.688], [7.035, 10.42, 13.647], [2.382, 4.849, 3.524], [9.494, 10.613, 7.527], [9.258, 0.883, 0.203], [13.582, 5.492, 12.961], [13.343, 2.584, 10.347], [6.89, 12.738, 9.308], [4.503, 3.756, 0.189], [8.948, 6.524, 1.592], [6.965, 12.718, 4.758], [10.409, 6.074, 3.686], [1.384, 1.097, 2.763], [7.809, 0.672, 7.991], [10.085, 13.292, 1.97], [0.108, 1.353, 8.254], [13.269, 12.71, 6.501], [6.942, 2.29, 2.702], [10.741, 5.137, 10.801], [9.677, 7.963, 7.29], [4.138, 12.217, 11.336], [12.586, 8.886, 5.116], [3.024, 6.163, 8.458]], "Te": [[10.405, 3.808, 6.607], [12.52, 4.166, 2.654], [5.841, 4.211, 11.87], [0.512, 3.045, 12.749], [10.537, 13.171, 8.067], [10.508, 7.721, 13.761], [11.309, 0.832, 3.824], [0.065, 4.176, 6.533], [4.512, 11.104, 0.537], [6.472, 13.845, 11.729], [1.162, 12.577, 0.746], [7.038, 10.726, 6.437], [7.542, 6.384, 4.758], [4.316, 9.016, 4.719], [5.398, 7.2, 8.104], [3.342, 0.972, 4.661], [11.298, 11.147, 5.163], [1.807, 11.525, 5.945], [6.884, 8.334, 1.628], [12.603, 9.823, 8.78], [4.406, 12.623, 8.601], [3.916, 1.206, 0.432], [4.591, 7.016, 0.701], [1.657, 9.846, 11.891], [8.303, 11.564, 2.846], [2.692, 5.748, 10.965], [9.42, 7.363, 9.979], [0.823, 13.025, 9.758], [6.023, 9.131, 11.395]]}}, "structure_relaxed_by_dft": {"cubic_cell_side_angstrom": 13.967, "positions_angstrom": {"As": [[11.164, 5.36, 13.234], [2.343, 13.961, 11.718], [6.076, 0.225, 1.651], [11.571, 11.518, 1.145], [2.834, 2.093, 10.549], [1.22, 6.788, 4.355], [2.652, 1.623, 8.125], [12.954, 11.936, 11.41], [6.656, 2.198, 5.099], [11.698, 8.105, 3.012], [9.445, 3.021, 11.028], [4.061, 4.051, 5.102], [4.832, 13.071, 3.531], [9.272, 2.816, 1.815], [9.477, 11.225, 11.641], [8.038, 10.692, 9.762], [12.691, 4.827, 9.34], [1.527, 8.005, 7.594], [2.132, 4.445, 0.997], [6.121, 4.453, 2.085], [8.02, 4.521, 0.49], [11.795, 1.391, 13.778], [8.352, 0.55, 5.692], [2.28, 8.611, 3.068], [12.162, 7.598, 7.281], [1.136, 6.699, 0.487], [0.565, 3.205, 4.054], [13.593, 13.699, 4.172], [5.747, 2.33, 8.27], [7.218, 4.276, 8.408]], "Ge": [[0.678, 8.566, 9.842], [5.07, 6.486, 5.493], [11.131, 9.217, 11.222], [9.115, 2.716, 8.631], [11.381, 1.547, 11.367], [10.893, 13.108, 10.675], [7.922, 4.134, 6.041], [3.538, 9.588, 7.378], [0.134, 6.32, 10.674], [12.833, 13.088, 13.658], [0.611, 10.006, 4.284], [2.613, 3.988, 7.165], [5.273, 2.046, 10.657], [13.582, 6.578, 2.489], [3.914, 9.008, 13.035], [13.456, 11.677, 2.761], [7.046, 10.381, 13.503], [2.347, 4.812, 3.477], [9.482, 10.698, 7.646], [9.303, 0.91, 0.083], [13.573, 5.551, 12.921], [13.371, 2.643, 10.304], [6.845, 12.802, 9.37], [4.538, 3.858, 0.268], [8.983, 6.512, 1.612], [6.969, 12.689, 4.814], [10.491, 5.974, 3.69], [1.336, 1.047, 2.637], [7.734, 0.744, 8.079], [10.113, 13.347, 1.888], [0.085, 1.345, 8.233], [13.222, 12.649, 6.561], [7.056, 2.273, 2.707], [10.723, 5.151, 10.795], [9.642, 8.05, 7.354], [4.15, 12.147, 11.312], [12.564, 8.845, 5.177], [2.99, 6.191, 8.361]], "Te": [[10.456, 3.731, 6.545], [12.568, 4.13, 2.515], [5.801, 4.282, 11.901], [0.578, 3.134, 12.703], [10.569, 13.291, 8.107], [10.472, 7.804, 13.762], [11.318, 0.844, 3.776], [0.048, 4.168, 6.481], [4.575, 11.15, 0.445], [6.384, 13.822, 11.782], [1.213, 12.536, 0.854], [7.148, 10.542, 6.292], [7.682, 6.435, 4.8], [4.319, 8.994, 4.701], [5.414, 7.132, 8.03], [3.317, 1.013, 4.582], [11.264, 11.104, 5.183], [1.836, 11.498, 6.009], [6.93, 8.374, 1.676], [12.492, 9.764, 8.768], [4.43, 12.612, 8.504], [3.902, 1.262, 0.487], [4.608, 7.048, 0.863], [1.537, 9.78, 12.044], [8.273, 11.653, 2.756], [2.673, 5.761, 10.89], [9.338, 7.333, 10.02], [0.82, 13.008, 9.784], [5.896, 9.075, 11.365]]}}, "run_times": ["melt and quench on a learned NEP in LAMMPS, and an anneal on PET-MAD-S 1.6, 6 runs (97 to 103 atoms): 683 to 1,017 s each on 4 vCPUs (AMD EPYC, Intel Xeon).", "r²SCAN+rVV10 relaxation in VASP, 6 runs (97 to 103 atoms): 374 to 1,171 s each on 16 vCPUs (AMD EPYC, Intel Xeon).", "r²SCAN response to a field in VASP, 2 runs (97 atoms): 3,682 to 7,134 s each on 16 vCPUs (AMD EPYC, Intel Xeon).", "r²SCAN+rVV10 elastic constants in VASP, 6 runs (97 to 103 atoms): 760 to 1,386 s each on 16 vCPUs (AMD EPYC, Intel Xeon).", "HSE06 levels in VASP, 4 runs (97 to 103 atoms): 191 to 267 s each on 16 vCPUs (AMD EPYC).", "r²SCAN optical spectrum in VASP, 4 runs (97 to 103 atoms): 506 to 739 s each on 16 vCPUs (AMD EPYC, Intel Xeon).", "r²SCAN response to a field in VASP, with no result, 2 runs: 52 to 86 s each on 16 vCPUs (AMD EPYC, Intel Xeon)."]}